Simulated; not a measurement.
{"material": "amorphous Sn₄₂Zn₂₇Al₂₅Ga₆ oxide", "family": "amorphous oxide semiconductors", "design": {"base": "Sn", "second": "Zn", "second_percent": 27, "third": "Ga", "third_percent": 6, "fourth": "Al", "fourth_percent": 25}, "nominal_atomic_percent": {"Al": 9.71, "Ga": 2.33, "O": 61.17, "Sn": 16.31, "Zn": 10.49}, "method": "The learned potential PET-MAD-S 1.6 cooled 6 melts of about 99 atoms (starting temperature 3200 to 3500 K) at 71 to 77 K/ps, with its pressure corrected to DFT's, to 45% of their starting temperature, and then to 300 K in a few ps. r²SCAN+rVV10 then relaxed each glass's atoms and volume at 0 K. Springs kept the hot anions from pairing. So fast a quench leaves more disorder than a real glass has, and the composition may really crystallise or unmix. VASP then calculated the cells in r²SCAN+rVV10 at one k-point, without spin. A cell counts as relaxed if no force is over 0.15 eV/Å. A learned potential proposes how the ions follow a strain or a field, and directions in which it slides are pinned. That can leave one cell's modulus a fifth too high. The moduli are Voigt's averages, an upper bound. Neighbours are counted within 1.32 times the cation's usual distance to its three nearest anions, and their means are over the cations. The mean bond length averages each kind of bond's median. The formation energy is from the elements' crystals and molecules, whose runs had their own cutoff and k-meshes, with no correction. The electrons' responses are plain r²SCAN's. ε∞ is from our DFT code, by perturbation theory on a 3×3×3 mesh, with the cells as VASP had relaxed them. The ions' part of κ is VASP's, with Born charges from a finite field at one k-point. The spectrum is VASP's, of independent electrons on a 3×3×3 mesh, with the empty bands raised by HSE06's shift. Tauc's line is fitted where α is 30,000 to 200,000 per cm, and no gap is given where it ends well below the cells' lowest transitions. The index is at 633 nm, from our DFT code's ε∞, with that spectrum's dispersion.", "check_against_measurements": {"summary": "Against measurements on dense films and bulk glasses of oxides and oxynitrides, this method's mean error, and its root-mean-square error in a change, were: density 1% low and 5% (45 cases); Young's modulus 18% low and 21% (29 cases); index 1% high and 3% (34 cases); dielectric constant κ 3% low and 37% (76 cases); Tauc gap 13% low and 23% (31 cases, and 1 with no value). Over amorphous materials of all sorts, they were 1% high and 2% for 50 bond lengths, and 1% high and 13% for 53 coordination numbers. No formation energy or thermal conductivity was compared. Those cases had ε∞ from VASP's finite field at one k-point, so the index and κ with our DFT code's ε∞ haven't been compared with measurements.", "properties": {"density": {"bar": "met", "least_change_taken_as_resolved": "12%"}, "Young's modulus": {"bar": "missed, with an error in a change of 21% (23% among films), against a bar of 11% and 64% for predicting no change", "least_change_taken_as_resolved": "26%"}, "refractive index": {"bar": "missed, with an error in a change of 4.1% among films, against a bar of 3.5% and 19% for predicting no change", "least_change_taken_as_resolved": "7%"}, "dielectric constant κ": {"bar": "missed, with an error in a change of 37% (45% among films), against a bar of 15% and 90% for predicting no change", "least_change_taken_as_resolved": "57%"}, "mean bond length": {"bar": "missed, with an error in a change of 2.7% among films, against a bar of 2% and 22% for predicting no change", "least_change_taken_as_resolved": "4%"}, "mean coordination number": {"bar": "missed, with an error in a change of 13% (15% among films), against a bar of 10% and 69% for predicting no change", "least_change_taken_as_resolved": "17%"}}}, "density_g_per_cm3": {"mean": 5.548, "standard_error": 0.04, "cells": 6}, "youngs_modulus_gpa": {"mean": 121.251, "standard_error": 4.574, "cells": 6}, "refractive_index": {"mean": 1.985, "standard_error": 0.007, "cells": 4}, "static_dielectric_constant": {"mean": 12.852, "standard_error": 0.545, "cells": 4}, "mean_coordination": {"mean": 5.069, "standard_error": 0.036, "cells": 6}, "mean_bond_length_angstrom": {"mean": 1.979, "standard_error": 0.002, "cells": 6}, "formation_energy_ev_per_atom": {"mean": -2.084, "standard_error": 0.008, "cells": 6}, "reuss_lower_bound_on_youngs_modulus_gpa": 106.127, "neighbours": {"Al": {"O": {"number": 4.603, "median_distance_angstrom": 1.814}}, "Ga": {"O": {"number": 4.786, "median_distance_angstrom": 1.923}}, "O": {"Al": {"number": 0.734, "median_distance_angstrom": 1.814}, "Ga": {"number": 0.184, "median_distance_angstrom": 1.923}, "Sn": {"number": 1.541, "median_distance_angstrom": 2.055}, "Zn": {"number": 0.758, "median_distance_angstrom": 1.998}}, "Sn": {"O": {"number": 5.784, "median_distance_angstrom": 2.055}}, "Zn": {"O": {"number": 4.452, "median_distance_angstrom": 1.998}}}, "notes_on_the_results": {"remarks": ["HSE06's highest filled and lowest empty levels at Γ, which may be a defect's, lie 2.93, 2.91, 2.86, 3.06 eV apart in the cells. It puts the six levels on each side of the gap 1.20 eV further apart, on average, than r²SCAN does.", "No Tauc gap is given, since the fitted line ends below the cells' lowest transitions.", "The cells' own indices are 1.982, 1.991, 1.999, 1.968, and those cells' mean density is 5.586 g/cm³."]}, "run_times": ["r²SCAN response to a field in our DFT code, 4 runs (98 to 103 atoms): 23 to 29 s each on one H100."]}